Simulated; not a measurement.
{"formula": "Ca2WN3", "space_group": "P-1", "property": "dielectric response", "method": {"name": "r²SCAN perturbation theory, at 0 K", "program": "dft", "known_error": "In our tests against measurements, in r²SCAN, electronic permittivities over 5, in transition metals' compounds, were typically 16% too high (12 crystals), and static ones under 20 in those compounds were 13% off (10, mostly measured at room temperature)."}, "notes": ["In our tests on crystals that have gaps under 1.5 eV and no Pb or Bi, the electronic permittivity was up to 40% off.", "The indices and the reflectance, at normal incidence, hold well below the gap and above the vibrations, and the polarisability is by Clausius and Mossotti's relation. A single permittivity is a mean over directions, and the single index and the reflectance follow from the mean electronic permittivity. The principal indices are listed lowest first, and the birefringence is their spread.", "Tensors have x along a and y in the plane of a and b, and a Born tensor is that of the atom at its site's listed position, with a row for each direction of the field. An element's sites are numbered in the structure's order.", "The listed frequencies are harmonic, at Γ and transverse, with each degenerate set given once. Stability away from Γ wasn't calculated.", "The values leave out spin–orbit coupling.", "The remaining notes are on the crystal's structure and ground state.", "The gap in r²SCAN is typically 20 to 30% too narrow, by our tests."], "caution": "Some of these results are doubtful; see the notes after them.", "values": {"static_permittivity": 14.9, "electronic_permittivity": 6.12, "ionic_permittivity": 8.82, "refractive_index": 2.47, "principal_refractive_indices": [2.359, 2.41, 2.645], "birefringence": 0.287, "reflectance_below_the_gap": 0.18, "electronic_polarisability_Å3_per_formula_unit": 13.8, "static_permittivity_tensor": [[15.2, -0.7, -1.3], [-0.7, 13.0, -0.1], [-1.3, -0.1, 16.6]], "electronic_permittivity_tensor": [[5.82, -0.19, -0.26], [-0.19, 5.72, 0.34], [-0.26, 0.34, 6.82]], "born_charges_e": [{"site": "Ca1", "mean": 2.52, "tensor": [[2.72, -0.17, -0.22], [-0.01, 2.33, 0.29], [-0.03, 0.12, 2.51]]}, {"site": "Ca2", "mean": 2.64, "tensor": [[2.61, 0.27, 0.19], [0.07, 2.86, -0.4], [0.01, -0.23, 2.44]]}, {"site": "W", "mean": 1.17, "tensor": [[-0.02, -0.54, 0.51], [-0.92, 2.47, -0.6], [0.66, -0.85, 1.07]]}, {"site": "N1", "mean": -2.48, "tensor": [[-1.67, 0.84, 0.19], [0.88, -4.05, -0.54], [0.07, -0.5, -1.73]]}, {"site": "N2", "mean": -1.39, "tensor": [[-2.21, -0.54, -0.6], [-0.39, -1.31, 0.3], [-0.21, 0.29, -0.66]]}, {"site": "N3", "mean": -2.45, "tensor": [[-1.42, 0.14, -0.06], [0.36, -2.3, 0.94], [-0.5, 1.18, -3.64]]}], "infrared_active_frequencies_cm-1": [122, 152, 178, 189, 214, 225, 240, 274, 315, 334, 381, 404, 684, 802, 900], "permittivity_that_each_adds": [1.72, 0.62, 1.4, 1.84, 0.17, 0.92, 0.38, 0.28, 0.16, 0.11, 0.25, 0.07, 0.17, 0.51, 0.21], "other_optical_frequencies_cm-1": [92, 106, 135, 177, 187, 203, 205, 212, 236, 274, 316, 350, 392, 423, 535, 677, 808, 930], "highest_polar_longitudinal_frequency_cm-1": 945}, "structure": {"cell": {"a": 5.725, "b": 5.878, "c": 6.563, "alpha": 73.29, "beta": 69.71, "gamma": 63.51}, "sites": [["Ca", "2i", 0.0854, 0.195, 0.1843], ["Ca", "2i", 0.3549, 0.5631, 0.279], ["W", "2i", 0.3395, 0.0656, 0.6982], ["N", "2i", 0.0691, 0.3751, 0.7693], ["N", "2i", 0.3168, 0.8863, 0.4863], ["N", "2i", 0.4191, 0.82, 0.9334]], "relaxed_in": "r²SCAN", "starting_structure": "a guess, made by putting other elements into another crystal's structure, and relaxing or resizing it with learned potentials"}, "ground_state": {"method": "r²SCAN", "program": "dft", "energy_above_hull_meV_per_atom": 99, "magnetic_order": "none"}, "notes_on_the_results": {"notes": ["The k-mesh may be coarse for the vibrations. It wasn't refined further, since a small error in their forces would change the static permittivity by under 4%.", "The least direct gap is only 1.25 eV in r²SCAN, whose gaps are usually too narrow, so the electronic permittivity and the figures that grow with it may be too large. In our tests r²SCAN's ε∞ was 7% above measurement in GaAs, but 29% in Cu₂O, whose band edge has d states.", "Of the 8.82 that the ions add to the mean permittivity, 1.84 comes from the vibration at 189 cm⁻¹ (kinetic energy 70% Ca, 18% N and 12% W), 1.72 from that at 122 cm⁻¹ (50% Ca, 39% N and 11% W) and 1.40 from that at 178 cm⁻¹ (73% Ca and 18% W). The polar vibrations' mean frequency, weighted by what each adds and taken over inverse squares, is 179 cm⁻¹.", "The lowest optical vibration's kinetic energy is 66% W, 18% Ca and 17% N, and the highest one's 97% N.", "The structure's symmetry forbids piezoelectricity."]}, "run_times": {"this_property": ["r²SCAN DFPT Γ-point phonons, permittivity and Born charges with their ground state (12 atoms, 144 k-points, further k-points of its own for the field's response): 81 s on 16 vCPUs (Intel Xeon)."]}}